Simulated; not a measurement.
{"formula": "PbTi3O7", "space_group": "P2_1/m", "property": "relaxed structure and formation energy", "method": {"name": "r²SCAN", "program": "dft", "known_error": "On oxides and halides in our tests, it missed measured formation enthalpies by 0.07 eV per atom and volumes by 1% on average. Its competing phases and elements may have used one too. Put on one zero, their energies agreed within 0.13 meV per atom in nine of ten, but about one magnetic run in fifty ended in another state."}, "notes": ["A learned potential took the relaxation's first steps, and DFT finished it. No distortion of lower symmetry was looked for, except any that an order of spins or orbitals brings, so the crystal may be unstable against one.", "The values with spin–orbit coupling rest on a further run, with no atom moved. All the others leave it out. In our tests on four compounds of Pb, formation energies lay 0.12 eV per atom below measured enthalpies on average without the coupling, and 0.03 below with it.", "The hull is built from a list of measured and predicted phases of these elements, in the same method. Most of those were relaxed by a learned potential and then loosely by DFT, which in a few left the potential's cell as it was.", "In our tests the cohesive energies of 22 transition metals missed by 0.4 eV per atom on average, and a compound carries its elements' errors in proportion.", "Without spin–orbit coupling, which lowers free atoms of Tl, Pb, Bi and Po, the cohesive energy is too high.", "A label such as Ti1 counts that element's sites, in the structure's order.", "The formation energy is relative to fcc Pb, ω-Ti (lower in r²SCAN than its usual form) and O₂ molecules.", "Our list of phases has no other structure of this formula, so none was compared.", "The gap in r²SCAN is typically 20 to 30% too narrow, by our tests."], "structure": {"cell": {"a": 6.608, "b": 3.805, "c": 10.756, "beta": 98.2}, "sites": [["Pb", "2e", 0.0043, 0.25, 0.1503], ["Ti", "2e", 0.2537, 0.25, 0.6553], ["Ti", "2e", 0.5516, 0.25, 0.8986], ["Ti", "2e", 0.6942, 0.25, 0.5653], ["O", "2e", 0.2505, 0.25, 0.8237], ["O", "2e", 0.3556, 0.25, 0.4788], ["O", "2e", 0.4739, 0.25, 0.0732], ["O", "2e", 0.566, 0.25, 0.7143], ["O", "2e", 0.7444, 0.25, 0.383], ["O", "2e", 0.8324, 0.25, 0.9443], ["O", "2e", 0.9552, 0.25, 0.6291]], "relaxed_in": "r²SCAN", "before_relaxation": {"source": "a calculated one from the Materials Project", "space_group": "P2_1/m", "cell": {"a": 6.61, "b": 3.815, "c": 10.761, "beta": 98.14}, "sites": [["Pb", "2e", 0.0046, 0.25, 0.1503], ["Ti", "2e", 0.2532, 0.25, 0.6554], ["Ti", "2e", 0.551, 0.25, 0.8986], ["Ti", "2e", 0.6929, 0.25, 0.5648], ["O", "2e", 0.2498, 0.25, 0.8246], ["O", "2e", 0.3562, 0.25, 0.479], ["O", "2e", 0.4746, 0.25, 0.0736], ["O", "2e", 0.5654, 0.25, 0.7142], ["O", "2e", 0.7442, 0.25, 0.3827], ["O", "2e", 0.8327, 0.25, 0.9441], ["O", "2e", 0.9553, 0.25, 0.6291]]}}, "values": {"formation_energy_eV_per_atom": -2.979, "energy_above_hull_meV_per_atom": 0, "cohesive_energy_eV_per_atom": 6.32, "band_gap_eV": 2.36, "gap_is_direct": false, "least_direct_gap_eV": 2.7, "density_g_per_cm3": 5.74, "volume_Å3_per_atom": 12.17, "magnetic_order": "none", "formation_energy_with_spin_orbit_eV_per_atom": -2.949, "band_gap_with_spin_orbit_eV": 2.37, "least_direct_gap_with_spin_orbit_eV": 2.71, "dimensions_of_bonding": 3, "is_polar": false, "nearest_neighbours_Å": {"Ti–O": 1.76, "Pb–O": 2.34}, "neighbours": {"Pb": "5 O (1 at 2.34, 2 at 2.48 and 2 at 2.58 Å) [2 more O at 3.02 Å]", "Ti1 and Ti2": "6 O at 1.81 to 2.10 Å [TiO₆ octahedron, uneven bonds, angles 78 to 108°]", "Ti3": "6 O (5 at 1.76 to 2.03 and 1 at 2.30 Å) [TiO₆ octahedron, uneven bonds, angles 78 to 102°]", "O1": "2 Ti at 1.81 and 2.04 Å (104° apart) and 2 Pb at 2.58 Å", "O2": "4 Ti (2 at 1.98, 1 at 2.10 and 1 at 2.30 Å)", "O3 and O5": "3 Ti at 1.94 to 2.03 Å", "O4": "3 Ti (1 at 1.92, 1 at 2.00 and 1 at 2.07 Å)", "O6": "1 Ti at 1.85 Å and 3 Pb (1 at 2.34 and 2 at 2.48 Å)", "O7": "2 Ti at 1.76 and 1.95 Å (166° apart)"}, "shortest_distances_of_other_pairs_Å": {"Ti–Ti": 3.04, "Pb–Ti": 3.45, "Pb–Pb": 3.74}, "lowest_mixture_of_other_formulas": [{"formula": "TiO2", "space_group": "I4_1/amd", "share_of_atoms": 0.545, "formation_energy_eV_per_atom": -3.326, "structure_is_from": "the Materials Project"}, {"formula": "PbTiO3", "space_group": "P4mm", "share_of_atoms": 0.455, "formation_energy_eV_per_atom": -2.544, "structure_is_from": "the Materials Project"}], "energy_above_that_mixture_meV_per_atom": -8}, "measured": ["Measured: density 5790 kg/m³ (monoclinic).", "Measured: density 5790 kg/m³, or 5.79 g/cm³ (monoclinic)."], "notes_on_the_results": {"notes": ["Through its 5 O, Pb shares edges with 4 Pb, and corners with 7 Ti. Through its 6 O, Ti1 shares edges with 4 Ti, and corners with 2 Pb and 3 Ti (Ti–O–Ti 155 to 166°). Through its 6 O, Ti2 shares edges with 3 Ti, and corners with 5 Pb and 3 Ti (Ti–O–Ti 157 to 158°). Through its 6 O, Ti3 shares edges with 5 Ti, and corners with 4 Ti (Ti–O–Ti 148 to 166°).", "The TiO₂ in the mixture lies 14 meV per atom below its usual form, which is in space group P4_2/mnm (COD 9001681).", "The relaxed crystal is itself among the listed phases, one from the Materials Project, and the Materials Project or the COD lists a sample in its space group.", "No moments survive from a start with parallel spins.", "The band gap is indirect, from a point near k = (0.5, 0.45, −0.5) to the zone-boundary point k = (0, 0, 0.5). The least direct gap lies at a point near k = (0.45, 0.43, −0.05). Here k is in the reciprocal axes of the conventional cell."]}, "run_times": {"relaxation_and_ground_state": ["r²SCAN single point, 3 runs (22 atoms): from 11 s (24 k-points) to 36 s (150 k-points) on 4 vCPUs, summing to 66 s.", "r²SCAN relaxation (22 atoms, 36 k-points, 8 steps): 4 s on one H100 GPU.", "r²SCAN single point with band energies, 3 runs (22 atoms, 36 k-points): from 8 s (bands at 93 k-points) to 9 s (bands at 46 k-points) on 16 vCPUs (AMD EPYC), summing to 25 s.", "r²SCAN+SOC single point with band energies (22 atoms, 24 k-points, bands at 15 k-points): 20 s on 16 vCPUs (AMD EPYC).", "Together these used 16 vCPU-minutes and 4 s of an H100."]}}